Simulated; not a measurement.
{"formula": "AgCuGa2Se4", "space_group": "I-4", "property": "Seebeck coefficient against doping and temperature", "of": {"carriers": "holes"}, "method": {"name": "Boltzmann equation at a constant relaxation time, on r²SCAN's bands with spin–orbit coupling", "program": "The DFT code and BoltzTraP2 26.3.1", "known_error": "In our tests on 18 doped crystals with gaps under 1 eV in r²SCAN, it missed 76 measured coefficients by 24 μV/K in the median, and nine in ten by under 100."}, "notes": ["BoltzTraP2 interpolated the bands from 198 k-points that symmetry leaves distinct, and misses further points near the edges by about 2 meV.", "The undoped values hang on the gap, and the coefficient above all on the assumption that electrons and holes have the same relaxation time. At 300 and 600 K they hold only for a perfect crystal, since a real one's defects can outnumber so few carriers. At 300 K the coefficient can be tens of μV/K off, since the sums count no state over 18 kT from the Fermi level.", "Each mass is that of one parabolic band with as many holes and the same conductivity or Seebeck coefficient. Those are of the holes alone, and count the undoped crystal's own among them.", "The values without an axis are for grains of all orientations side by side.", "While one sign of carrier conducts, the coefficient depends on how the relaxation time changes with energy, and not on its length. The second set of values has scattering in proportion to the density of states, which in doped crystals missed measurements by more, nearly always falling short, and sometimes had the wrong sign.", "Doping only moves the Fermi level in the static crystal's bands, which is crude at 10²¹ per cm³. Phonon drag and polarons are left out, and whether the crystal can be so doped or so heated isn't calculated.", "The remaining notes are on the crystal's structure and ground state.", "r²SCAN puts Cu's and Ag's filled d levels too high, so such a compound's gap is typically 0.6 to 1.1 eV too narrow, and can close."], "caution": "Some of these results are doubtful; see the notes after them.", "structure": {"cell": {"a": 5.785, "c": 11.144}, "sites": [["Ag", "2a", 0, 0, 0], ["Cu", "2c", 0, 0.5, 0.25], ["Ga", "2b", 0, 0, 0.5], ["Ga", "2d", 0, 0.5, 0.75], ["Se", "8g", 0.2352, 0.2361, 0.3682]], "relaxed_in": "r²SCAN", "starting_structure": "a calculated one from the Materials Project"}, "values": {"net_doping_per_cm3": [1e+18, 1e+19, 1e+20, 1e+21], "seebeck_coefficient_microvolt_per_K": {"300 K": [470, 284, 146, 66], "600 K": [584, 436, 256, 121], "900 K": [-142, 442, 327, 162]}, "seebeck_coefficient_with_scattering_by_density_of_states_microvolt_per_K": {"300 K": [354, 169, 49, 14], "600 K": [-181, 284, 129, 33], "900 K": [-316, -310, 160, 61]}, "seebeck_coefficient_by_axis_microvolt_per_K": {"a": {"300 K": [504, 313, 156, 66], "600 K": [593, 447, 262, 122], "900 K": [-145, 446, 332, 164]}, "c": {"300 K": [436, 251, 129, 67], "600 K": [569, 417, 245, 120], "900 K": [-137, 435, 319, 158]}}, "conductivity_over_relaxation_time_1e18_per_ohm_m_s": {"300 K": [0.043, 0.4, 3.3, 24], "600 K": [0.031, 0.3, 2.8, 22], "900 K": [0.15, 0.25, 2.3, 19]}, "conductivity_over_relaxation_time_by_axis_1e18_per_ohm_m_s": {"a": {"300 K": [0.033, 0.32, 3.1, 23], "600 K": [0.029, 0.27, 2.6, 21], "900 K": [0.15, 0.24, 2.2, 18]}, "c": {"300 K": [0.062, 0.57, 3.7, 25], "600 K": [0.036, 0.34, 3.0, 23], "900 K": [0.16, 0.27, 2.4, 20]}}, "undoped_seebeck_coefficient_microvolt_per_K": {"300 K": -698, "600 K": -366, "900 K": -247}, "undoped_seebeck_coefficient_with_scattering_by_density_of_states_microvolt_per_K": {"300 K": -913, "600 K": -441, "900 K": -276}, "undoped_seebeck_coefficient_by_axis_microvolt_per_K": {"a": {"300 K": -752, "600 K": -373, "900 K": -249}, "c": {"300 K": -610, "600 K": -355, "900 K": -244}}, "undoped_conductivity_over_relaxation_time_1e18_per_ohm_m_s": {"300 K": 2.7e-05, "600 K": 0.018, "900 K": 0.22}, "undoped_conductivity_over_relaxation_time_by_axis_1e18_per_ohm_m_s": {"a": {"300 K": 2.5e-05, "600 K": 0.018, "900 K": 0.21}, "c": {"300 K": 3.1e-05, "600 K": 0.02, "900 K": 0.23}}, "undoped_carriers_of_each_sign_per_cm3": {"300 K": 78000000000000.0, "600 K": 6.4e+16, "900 K": 8.9e+17}, "fermi_level_below_the_valence_band_top_eV": {"300 K": [-0.07, -0.01, 0.07, 0.22], "600 K": [-0.23, -0.11, 0.02, 0.2], "900 K": [-0.39, -0.24, -0.06, 0.16]}, "conductivity_mass_in_electron_masses": {"300 K": [0.66, 0.7, 0.86, 1.2], "600 K": [0.94, 0.95, 1.0, 1.3], "900 K": [1.2, 1.2, 1.3, 1.5]}, "seebeck_mass_in_electron_masses": {"300 K": [0.84, 0.9, 1.3, 2.3], "600 K": [1.5, 1.5, 1.7, 2.3], "900 K": [1.9, 1.9, 2.0, 2.3]}, "highest_power_factor_over_relaxation_time_1e10_W_per_m_K2_s": {"300 K": 10, "600 K": 32, "900 K": 49}, "doping_at_that_power_factor_per_cm3": {"300 K": 1e+21, "600 K": 1e+21, "900 K": 1e+21}, "seebeck_coefficient_at_that_power_factor_microvolt_per_K": {"300 K": 66, "600 K": 121, "900 K": 162}, "with_a_coefficient_of_at_least_100_microvolt_per_K": {"highest_power_factor_over_relaxation_time_1e10_W_per_m_K2_s": {"300 K": 9.0}, "doping_at_that_power_factor_per_cm3": {"300 K": 3e+20}, "seebeck_coefficient_at_that_power_factor_microvolt_per_K": {"300 K": 100}}, "gap_of_these_bands_eV": 0.55}, "ground_state": {"method": "r²SCAN", "program": "dft", "energy_above_hull_meV_per_atom": 11, "magnetic_order": "none"}, "notes_on_the_results": {"notes": ["The undoped crystal's own electrons and holes change the coefficient by 10 μV/K or more up to 10¹⁸ per cm³ at 600 K and up to 10¹⁹ at 900 K, and the second set's often at heavier doping and lower temperature too. Those values, of which some even have their sign reversed, hang on the gap, and on giving electrons and holes the same relaxation time. r²SCAN usually makes a gap too narrow. HSE06 gives these bands a gap of 1.28 eV.", "The bands have a gap of 0.55 eV, against a gap of 0.58 eV without spin–orbit coupling.", "Within 0.3 eV of their top, the valence bands have maxima at Γ (one valley), at Γ (one valley, 0.13 eV lower) and at Γ (one valley, 0.25 eV lower).", "The highest power factor is sought among the dopings of 10¹⁷ to 10²¹ per cm³ that give the coefficient the carriers' own sign, and leave the Fermi level within 0.5 eV of the gap. At 300, 600 and 900 K it is still rising at one of those limits. At 300 K its coefficient is under 100 μV/K in size, so the carriers' own conduction of heat would leave a poor thermoelectric."]}, "run_times": {"this_property": ["r²SCAN+SOC single point with band energies, 4 runs (8 atoms, 5×5×5 k-mesh): from 19 s (bands at 21 k-points) to 38 s (bands at 88 k-points) on 16 vCPUs (AMD EPYC), summing to 1.9 min.", "BoltzTraP2, band interpolation and Boltzmann transport (8 atoms, 12 bands, 198 irreducible k-points): 12 s on 4 vCPUs (AMD EPYC).", "BoltzTraP2, band interpolation and search for valleys (8 atoms, 12 bands, 198 irreducible k-points): 10 s on 4 vCPUs (AMD EPYC).", "Together these used 31 vCPU-minutes."]}}